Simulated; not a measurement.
{"formula": "CuGeF5", "space_group": "Immm", "property": "lattice thermal conductivity", "of": {"temperature_K": 300}, "method": {"name": "harmonic phonons by finite displacements in r²SCAN", "program": "Our DFT code for the forces and phonopy 4.13 for the interpolation, with our own scripts for the force constants and sums", "known_error": "In our tests of r²SCAN, 11 of 136 crystals with a measured structure had an imaginary mode, and in 7 crystals whose lowest mode was at 20i to 73i cm⁻¹, VASP's lay within 9 cm⁻¹ of it."}, "notes": ["The electrons are smeared by 0.15 eV, which weakens any anomaly that comes from the Fermi surface.", "In a metal an imaginary mode can depend on the functional: in our test on a compound without moments, one of about 70i cm⁻¹ in r²SCAN was a real 75 in PBEsol.", "The k-points can move a metal's low modes far: in our tests a denser mesh raised one by half in one metal, and made a large imaginary one real in another.", "Wavevectors q are in the reciprocal axes of the conventional cell.", "The remaining notes are on the crystal's structure and ground state.", "r²SCAN puts Cu's and Ag's filled d levels too high, so such a compound's gap is typically 1 to 2 eV too narrow, and can close."], "structure": {"cell": {"a": 3.782, "b": 6.411, "c": 7.556}, "sites": [["Cu", "2a", 0, 0, 0], ["Ge", "2c", 0.5, 0.5, 0], ["F", "2d", 0.5, 0, 0.5], ["F", "4h", 0, 0.2775, 0.5], ["F", "4i", 0, 0, 0.264]], "relaxed_in": "r²SCAN", "starting_structure": "a calculated one from the Alexandria database"}, "values": {"conductivity_W_per_m_K": null}, "ground_state": {"method": "r²SCAN", "program": "our DFT code", "energy_above_hull_meV_per_atom": 90, "magnetic_order": "none"}, "notes_on_the_results": {"notes": ["No conductivity was calculated, since the Boltzmann equation needs every phonon to be real.", "There are imaginary modes at 3 of the 5 wavevectors that were calculated. The lowest calculated mode is 65i cm⁻¹ at q = (1/2, 1/2, 0). It has 100% of its kinetic energy on F. F moves furthest. So the crystal, as calculated, would distort at 0 K, unless zero-point motion prevents it. Heat can make such a structure stable, which harmonic phonons can't show."]}, "run_times": {"this_property": ["Our DFT code, r²SCAN single point, 73 runs: from 11 s (7 atoms, 960 k-points) to 85 s (14 atoms, 1,100 k-points) on 16 vCPUs, summing to 41 min.", "phonopy, phonon spectrum and thermal properties from given force constants (7 atoms): 2 s on 4 vCPUs (AMD EPYC).", "phonopy, phonon density of states from given force constants (7 atoms): 2 s on 4 vCPUs (AMD EPYC).", "Together these used 11 vCPU-hours."]}}